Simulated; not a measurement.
{"formula": "CoFeV4O12", "space_group": "P1", "property": "band gap", "method": {"name": "HSE06, without phonons or spin–orbit coupling", "program": "dft", "known_error": "In our tests on 44 magnetic insulators of 3d metals, HSE06 missed the measured gap, mostly an edge of absorption, by 0.7 eV on average, and was usually too wide."}, "notes": ["The least direct gap is taken within one spin.", "HSE06's band edges were sought on its k-mesh, at points where the ground state's bands lie at or near their edges, and where its own levels pointed to a narrower gap. So a place that symmetry doesn't fix is usually taken from those bands, and is only rough.", "Coordinates of k are in the reciprocal axes of the conventional cell.", "The remaining notes are on the crystal's structure and ground state.", "r²SCAN+U can choose the wrong magnetic order, or give one to a crystal that really has none.", "With a U, an order of the d orbitals can distort a crystal far more than it really does."], "caution": "The crystal's structure or ground state is in some doubt; see the notes after the results.", "values": {"band_gap_eV": 1.8, "gap_type": "between opposite spins", "valence_top_at": "zone-boundary point k = (0.5, 0.5, 0.5)", "conduction_bottom_at": "near k = (0.3, 0.38, 0.41)", "least_direct_gap_eV": 1.85, "least_direct_gap_at": "near k = (0.34, 0.43, 0.45)", "sizes_of_the_largest_moments_within_atomic_spheres_μB": {"Fe": 3.44, "Co": 2.61}}, "structure": {"cell": {"a": 5.796, "b": 6.7, "c": 6.727, "alpha": 84.06, "beta": 74.82, "gamma": 74.68}, "sites": [["Co", "1a", 0, 0, 0], ["Fe", "1a", 0.5003, 0.83, 0.1713], ["V", "1a", 0.0098, 0.5256, 0.8788], ["V", "1a", 0.4928, 0.3009, 0.2959], ["V", "1a", 0.5076, 0.708, 0.6994], ["V", "1a", 0.992, 0.1189, 0.4756], ["O", "1a", 0.0297, 0.2962, 0.9973], ["O", "1a", 0.1027, 0.951, 0.2836], ["O", "1a", 0.1973, 0.2813, 0.4395], ["O", "1a", 0.3052, 0.5446, 0.7326], ["O", "1a", 0.3907, 0.8798, 0.8894], ["O", "1a", 0.4723, 0.5317, 0.1805], ["O", "1a", 0.5294, 0.8239, 0.4699], ["O", "1a", 0.6106, 0.1106, 0.1239], ["O", "1a", 0.6951, 0.266, 0.459], ["O", "1a", 0.8032, 0.5608, 0.7187], ["O", "1a", 0.8967, 0.7175, 0.0474], ["O", "1a", 0.9759, 0.9993, 0.7034]], "relaxed_in": "r²SCAN+U (U = 2.3 eV on Co, 2.5 eV on Fe and 1 eV on V)", "starting_structure": "a calculated one from the Materials Project"}, "ground_state": {"method": "r²SCAN+U", "program": "dft", "energy_above_hull_meV_per_atom": 11, "band_gap_eV": 1.25, "magnetic_order": "ferromagnetic", "kind_of_order_is_decided_in_this_method": false}, "notes_on_the_results": {"notes": ["The valence top is in the minority spin, and the conduction bottom in the other.", "At their nearest, the two edges' k-points lie 0.23 Å⁻¹ apart.", "The remaining notes are on the crystal's structure and ground state.", "The crystal's structure is within 0.1 Å of space group C2.", "The crystal's relaxation began in space group C2 with 18 atoms in the primitive cell, and didn't keep that symmetry.", "The magnetic order is undecided, since the lowest states are too close to rank with confidence.", "The gap depends on the order: in r²SCAN+U and on the same k-points, another state, with opposed spins and no net moment, has a gap that is 0.05 eV wider."]}, "run_times": {"this_property": ["HSE06 single point with band energies (18 atoms, 36 k-points, bands at 8 k-points, spin-polarised): 3.2 min on 16 vCPUs (AMD EPYC)."]}}